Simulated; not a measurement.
{"reaction": "ScCl2(SMe) → ScCl2 + SMe", "what": "Loss of SMe from dichloro(methanethiolato)scandium as a radical, in the gas", "ligands": {"SMe": "methanethiolato"}, "about": "Each species is calculated as one uncharged molecule in vacuum, in its lowest form found, whatever its form in a real solid, liquid or vapour. Molecules are chosen to fill series, and some have never been made.", "series": ["Loss of SMe from MCl2(SMe) as a radical, in the gas", "Loss of X from ScCl2X as a radical, in the gas", "Loss of SMe from Sc(SMe)Z2 as a radical, in the gas"], "method": {"program": "The DFT code, in Gaussian basis sets, with all electrons and scalar relativity (X2C).", "structures": "Shapes, conformers and spins were searched with the learned potential OrbMol-v2. The lowest few of each spin were then relaxed in PBE0-D3(BJ), which also gave the harmonic vibrations. That used x2c-TZVPPall on C and H, and the energies' basis on other atoms.", "energies": "Single points on those structures, each with a search for lower electronic states, in x2c-TZVPPall (quadruple zeta from K on) with added diffuse functions, and with no counterpoise correction. Open shells are unrestricted, and so is a singlet where that lowers it. Each species has the spin that is lowest in ωB97M-V, which is the main method. ωB97M(2) is a double hybrid. Its second-order term can fail badly for a partly filled d shell, above all in the first row.", "CCSD(T)": "On restricted Hartree–Fock orbitals, in x2c-TZVPPall, plus MP2's change on going to x2c-QZVPPall with added diffuse functions. Hf to Hg instead have cc-pwCVTZ-PP and cc-pwCVQZ-PP, with core potentials. The valence is correlated, with any shells just under it, and the rest is frozen. It isn't extrapolated to a complete basis.", "thermal_terms": "An ideal gas at 1 bar, of rigid rotors with PBE0-D3(BJ)'s unscaled harmonic vibrations. The entropy of modes under about 100 cm⁻¹ is damped by Grimme's formula. Only one conformer counts, so entropies and free energies of floppy molecules are rough. All the methods share these terms, and the spin–orbit shift.", "charges_and_bond_orders": "Intrinsic charges and spin populations come from the DFT code's own form of intrinsic atomic orbitals, and bond orders are Wiberg–Mayer indices in similar orbitals.", "spin_orbit_coupling": "Only degenerate radicals' first-order lowering is counted, from their PBE0 orbitals, or for a free atom from the DFT code's built-in PBE atom."}, "check_against_measurements": "This reaction counts as unchecked, as the check had too few cases like it. On 30 measured transition metals' bond enthalpies (nearly all to F, Cl or methyl, and none of them to Zr or Hf), ωB97M-V is off by a mean of 18 kJ/mol (4.8%), and passes the marks that were set beforehand.", "check_of_the_search": "Of 139 random reactions that were searched again, with 2.5 times the effort and other random starts, 0 of 263 species and 2 of 32 saddles came out over 4 kJ/mol lower. The largest fall in a barrier was 41 kJ/mol (13%). The reaction enthalpies moved by a mean of 0.1 kJ/mol (0.04%). That leaves out 1 whose repeat hadn't ended.", "products_less_reactants": {"enthalpy_at_298_K_kJ_per_mol": {"ωB97M-V": 343.4, "PBE0-D3(BJ)": 348.0, "r²SCAN-D4": 353.3, "ωB97M(2)": 352.4, "CCSD(T)": 358.9}, "agreement": "The 5 values agree on its sign. They span 16 kJ/mol, or 5% of ωB97M-V's.", "its_parts_kJ_per_mol": {"ωB97M-V electronic energy": 355.0, "spin–orbit shift": -2.2, "PBE0-D3(BJ) zero-point energy": -9.7, "heating to 298 K": 0.3}, "PBE0-D3(BJ)_entropy_at_298_K_J_per_mol_K": 151, "ωB97M-V_Gibbs_energy_at_1_bar_kJ_per_mol": {"298 K": 298, "500 K": 265, "700 K": 232}, "D3(BJ)_dispersion's_part_of_PBE0's_value_kJ_per_mol": 10.3}, "the_broken_bond_in_PBE0-D3(BJ)": {"ligand": "SMe", "distances_Å": {"Sc–S": 2.347}, "bond_order": 1.06, "relaxed_force_constant_N_per_m": 195, "ligand's_intrinsic_charge_e": -0.34, "ligand's_Bader_charge_e": -0.56, "electronic_energy_to_part_the_unrelaxed_fragments_kJ_per_mol": 363, "their_relaxation_afterwards_kJ_per_mol": {"the rest": -2, "the ligand": -2}}, "ceilings_on_the_rate": {"method": "A rough ceiling, as no path was searched: the equilibrium constant, times the rate at which the two products would rejoin if every collision of hard spheres 5 Å across did so, and at most kT/h. A barrier to rejoining, a change of spin or the need to line up makes the real rate lower, perhaps by powers of ten. It's the forward rate alone, in the high-pressure limit, so a small molecule at a reactor's pressure can be far slower, and a surface far faster. The rates aren't checked against measurements, and an error of 10 kJ/mol changes one 8-fold at 300 °C. The methods share their entropies, whose error can be tenfold too, and isn't in the spread.", "200 °C": {"log10_of_the_rate_per_s": {"ωB97M-V": -19.9, "PBE0-D3(BJ)": -20.4, "r²SCAN-D4": -21.0, "ωB97M(2)": -20.9, "CCSD(T)": -21.6}, "spread_across_methods_in_powers_of_ten": 1.7, "in_ωB97M-V": {"set_by": "the products' parting", "ΔH_kJ_per_mol": 342, "log10_of_the_prefactor_of_exp(−ΔH/RT)_per_s": 17.8}}, "300 °C": {"log10_of_the_rate_per_s": {"ωB97M-V": -13.3, "PBE0-D3(BJ)": -13.7, "r²SCAN-D4": -14.2, "ωB97M(2)": -14.1, "CCSD(T)": -14.7}, "spread_across_methods_in_powers_of_ten": 1.4, "in_ωB97M-V": {"set_by": "the products' parting", "ΔH_kJ_per_mol": 341, "log10_of_the_prefactor_of_exp(−ΔH/RT)_per_s": 17.8}}, "400 °C": {"log10_of_the_rate_per_s": {"ωB97M-V": -8.6, "PBE0-D3(BJ)": -8.9, "r²SCAN-D4": -9.3, "ωB97M(2)": -9.3, "CCSD(T)": -9.8}, "spread_across_methods_in_powers_of_ten": 1.2, "in_ωB97M-V": {"set_by": "the products' parting", "ΔH_kJ_per_mol": 340, "log10_of_the_prefactor_of_exp(−ΔH/RT)_per_s": 17.8}}}, "species": [{"species": "ScCl2(SMe)", "name": "dichloro(methanethiolato)scandium", "formula": "CH3Cl2SSc", "spin": "singlet", "starts_relaxed": {"by the learned potential": 24, "by DFT, until clearly higher": 4}, "in_PBE0-D3(BJ)": {"bonds_to_the_centre": [{"ligand": "Cl", "count": 1, "distances_Å": {"Sc–Cl": 2.291}, "bond_order": 0.88, "relaxed_force_constant_N_per_m": 201, "ligand's_intrinsic_charge_e": -0.48}, {"ligand": "Cl", "count": 1, "distances_Å": {"Sc–Cl": 2.28}, "bond_order": 0.92, "relaxed_force_constant_N_per_m": 211, "ligand's_intrinsic_charge_e": -0.45}, {"ligand": "SMe", "count": 1, "distances_Å": {"Sc–S": 2.347}, "bond_order": 1.06, "relaxed_force_constant_N_per_m": 195, "ligand's_intrinsic_charge_e": -0.34}], "angles_degrees": {"Cl–Sc–Cl": [124], "Cl–Sc–S": [116, 120]}, "centre's_charge_e": {"intrinsic": 1.26, "Bader": 1.95}, "dipole_moment_D": 2.0, "highest_filled_level_eV": -7.48, "orbital_gap_eV": 4.74, "zero_point_energy_kJ_per_mol": 108.2, "entropy_at_298_K_J_per_mol_K": 393, "strongest_harmonic_infrared_bands_[cm⁻¹,km/mol]": [[455, 183], [476, 171], [1350, 9], [1472, 8], [3067, 16]], "atoms_Å": "Sc 0.000 0.000 0.000; Cl -1.028 1.679 -1.171; Cl 1.468 0.337 1.711; C -1.636 -2.099 -1.931; S -0.450 -2.237 -0.551; H -2.554 -2.608 -1.645; H -1.208 -2.591 -2.801; H -1.866 -1.065 -2.184"}}, {"species": "ScCl2", "name": "scandium dichloride", "formula": "Cl2Sc", "spin": "doublet", "⟨S²⟩_in_ωB97M-V": 0.751, "starts_relaxed": {"by the learned potential": 8, "by DFT, until clearly higher": 3}, "in_PBE0-D3(BJ)": {"bonds_to_the_centre": [{"ligand": "Cl", "count": 2, "distances_Å": {"Sc–Cl": 2.284}, "bond_order": 0.89, "relaxed_force_constant_N_per_m": 189, "ligand's_intrinsic_charge_e": -0.49}], "angles_degrees": {"Cl–Sc–Cl": [135]}, "centre's_charge_e": {"intrinsic": 0.98, "Bader": 1.46}, "centre's_intrinsic_spin_population": 1.03, "dipole_moment_D": 3.52, "highest_filled_level_eV": -5.46, "orbital_gap_eV": 2.85, "zero_point_energy_kJ_per_mol": 5.2, "entropy_at_298_K_J_per_mol_K": 300, "strongest_harmonic_infrared_bands_[cm⁻¹,km/mol]": [[350, 75], [462, 177]], "atoms_Å": "Sc 0.000 0.000 0.000; Cl 2.242 -0.283 -0.335; Cl -1.872 -0.150 -1.300"}}, {"species": "SMe", "name": "methanethiyl radical", "formula": "CH3S", "smiles": "C[S]", "spin": "doublet", "⟨S²⟩_in_ωB97M-V": 0.753}], "run_times": ["search over shapes, conformers and spins, with the learned potential OrbMol-v2, 3 runs (3 to 8 atoms): 11 to 42 s each on 4 vCPUs (AMD EPYC, Intel Xeon).", "PBE0-D3(BJ) relaxations and vibrations, in the DFT code, 3 runs (3 to 8 atoms): 32 to 389 s each on 4 vCPUs (AMD EPYC).", "single points in four functionals, with PBE0's charges and bond orders, in the DFT code, 3 runs (3 to 8 atoms): 24 to 133 s each on 4 vCPUs (AMD EPYC).", "CCSD(T) in a triple-zeta basis, and MP2 in a quadruple-zeta one, in the DFT code (8 atoms): 31 s on 16 vCPUs (AMD EPYC).", "CCSD(T) in a triple-zeta basis, and MP2 in a quadruple-zeta one, in the DFT code, 2 runs (3 to 5 atoms): 15 to 61 s each on 4 vCPUs (AMD EPYC).", "PBE0-D3(BJ) single points of the two unrelaxed fragments, in the DFT code (3 atoms): 12 s on 4 vCPUs (AMD EPYC)."]}